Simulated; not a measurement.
{"property": "how strain changes a hop's barrier", "host": "fcc Al", "formula": "Al", "defect": "Ta on a site of Al paired with a vacancy of Al", "symbol": "Ta_Al–v_Al", "method": "Plane-wave PAW DFT, in a supercell of 108 sites with 6×6×6 k-points, Methfessel–Paxton smearing of 0.2 eV and the defect's own symmetry, at 0 K and without vibrations, dispersion or spin–orbit coupling. The starts are the lowest form and the highest saddle of the lowest path for long-range travel that a search with elastic bands had found in r²SCAN, without strain and with an older build. That path keeps the vacancy within 4.0 Å of the guest. PBEsol relaxed the atoms to 0.005 eV/Å without strain, and to 0.01 at each strain of the series. The saddle, to twice those forces, came from a minimum-mode search on 2×2×2 k-points that tested its curvature and order once but not its ends, and was mostly followed by relaxations across that mode and our own Newton steps along it. r²SCAN and RPBE each moved the atoms again, without strain. Each method has its own lattice and elastic constants, and its cutoff's middle is 390 eV in PBEsol, 450 eV in r²SCAN and 390 eV in RPBE. Each relaxed cell was searched for lower electronic states of that symmetry. A strained one starts from the unstrained structure and magnetic order, so another form may come lower under strain. Dipoles come from the stress less the perfect supercell's, averaged over the defect's own symmetry.", "known_error": "This kind missed its check against measurements. The main methods missed five measured migration volumes, all small and four of them in metals, by 93% of their mean size on average, and one in its sign. PBEsol came within 15% on average of ten activation volumes of diffusion in Cu, Ag, Au and Al, but those are mostly the vacancy's formation. Five interstitials' anisotropies at rest in bcc metals came within 4% on average, though four were measured only as one range. No compound or saddle's anisotropy was checked. The k-mesh suits the barrier and the migration volume, in which its error mostly cancels, but is coarse for each state's own relaxation volume and dipole. ", "definitions": "Strain and stress are positive in tension. The conventional cell's a lies along x and its b in the plane of x and y, and tensors are listed as xx, yy, zz, yz, xz and xy. The elastic dipole is minus the formation energy's slope in the strain, with the atoms' chemical potentials fixed. The relaxation volume is that energy's slope in the pressure, where 1 Å³ is 6.24 meV/GPa. It's the crystal's change of volume at a fixed number of sites. An atom's listed neighbours are only its nearest, and may leave out bonds that are over about a tenth longer. So these volumes and the series leave out the new site that a vacancy's atom may take elsewhere, which its formation volume and enthalpy would include. The barrier is the saddle's energy over the lowest form's, which needn't lie beside it, and leaves out the defect's formation. The migration dipole is the saddle's less the mean over the lowest form's orientations, and a positive migration volume means that pressure raises the barrier. Under biaxial strain the crystal is a film on the named plane with a free face, and under uniaxial stress a bar along the named direction with free sides, both by linear elasticity. Slopes are for the printed orientation under each equivalent plane or direction. The series takes at each sign the one that lowers the energy most, as if the defect could turn, and does so for the form and the saddle separately, so it gives the easiest copy of this hop, which needn't be enough for long-range travel. The barrier's slopes hold only while a strain splits the lowest form's orientations by less than kT.", "notes": [], "host_crystal": {"space_group": "Fm-3m", "a_b_c_Å": {"PBEsol": [4.015, 4.015, 4.015], "r²SCAN": [3.994, 3.994, 3.994], "RPBE": [4.065, 4.065, 4.065]}, "volume_per_atom_Å3": {"PBEsol": 16.18, "r²SCAN": 15.93, "RPBE": 16.8}, "bulk_modulus_GPa": {"PBEsol": 82, "r²SCAN": 92, "RPBE": 76}, "elastic_constants_in_PBEsol_GPa": {"C11": 118, "C12": 64, "C44": 36}}, "lowest_form": {"structure_in_PBEsol": {"point_group_within_0.04_Å": "4mm", "in_words": "One Ta has 12 Al at 2.80 to 2.83 Å, and lies on a site of Al, which in the perfect crystal has 12 neighbours at a mean 2.84 Å. A site of Al, which in the perfect crystal has 12 neighbours at a mean 2.84 Å, is empty, with 12 Al at 2.78 to 2.80 Å from its middle.", "nearest_atoms_Å": ["Ta 1.99 0.00 0.00", "Al -3.95 1.98 0.00", "Al -3.95 0.00 1.98", "Al -3.95 -1.98 0.00", "Al -3.95 0.00 -1.98", "Al 0.00 1.97 0.00", "Al 0.00 0.00 1.97", "Al -1.99 1.97 1.97", "Al 0.00 -1.97 0.00", "Al 0.00 0.00 -1.97", "Al -1.99 -1.97 1.97", "Al -1.99 1.97 -1.97", "Al -1.99 -1.97 -1.97", "Al 2.01 1.99 1.99", "Al 2.01 -1.99 1.99", "Al 2.01 1.99 -1.99", "Al 2.01 -1.99 -1.99", "Al 4.00 1.98 0.00", "Al 4.00 0.00 1.98", "Al 4.00 -1.98 0.00"]}, "Bader_charges_and_volumes_in_PBEsol": "Ta -0.81 e and 22.5 Å³", "elastic_dipole_eV": {"PBEsol": [-4.2, -2.7, -2.7, 0.0, 0.0, 0.0], "r²SCAN": [-3.2, -0.8, -0.8, 0.0, 0.0, 0.0], "RPBE": [-3.7, -2.4, -2.4, 0.0, 0.0, 0.0]}, "relaxation_volume_Å3": {"PBEsol": -6.2, "r²SCAN": -2.8, "RPBE": -6.0}}, "saddle": {"structure_in_PBEsol": {"point_group_within_0.04_Å": "mmm", "in_words": "One Ta lies between the sites, with 4 Al at 2.65 Å. A site of Al, which in the perfect crystal has 12 neighbours at a mean 2.84 Å, is empty, with 7 Al at 2.64 to 2.81 Å and 4 Al at 3.00 Å from its middle. A second has the same distances.", "nearest_atoms_Å": ["Ta 0.00 0.00 0.00", "Al -2.83 0.90 0.00", "Al -0.90 2.83 0.00", "Al 2.83 -0.90 0.00", "Al 0.90 -2.83 0.00", "Al 1.02 -1.02 2.22", "Al -1.02 1.02 2.22", "Al 1.02 -1.02 -2.22", "Al -1.02 1.02 -2.22", "Al -2.94 -1.01 1.97", "Al 1.01 2.94 1.97", "Al 2.94 1.01 1.97", "Al -1.01 -2.94 1.97", "Al -2.94 -1.01 -1.97", "Al 1.01 2.94 -1.97", "Al 2.94 1.01 -1.97", "Al -1.01 -2.94 -1.97", "Al 2.99 2.99 0.00", "Al -2.99 -2.99 0.00"]}, "Bader_charges_and_volumes_in_PBEsol": "Ta -0.84 e and 26.6 Å³", "elastic_dipole_eV": {"PBEsol": [-6.0, -6.0, 3.7, 0.0, 0.0, 1.3], "r²SCAN": [-5.3, -5.3, 5.2, 0.0, 0.0, 1.5], "RPBE": [-5.3, -5.3, 4.0, 0.0, 0.0, 1.4]}, "relaxation_volume_Å3": {"PBEsol": -5.3, "r²SCAN": -3.1, "RPBE": -4.7}}, "hop": {"largest_moves_between_its_ends": "Ta by (2.1, 2.1, 0.0) Å", "barrier_eV": {"PBEsol": 2.14, "r²SCAN": 2.28, "RPBE": 2.05}, "migration_dipole_eV": {"PBEsol": [-2.8, -2.8, 6.9, 0.0, 0.0, 1.3], "r²SCAN": [-3.7, -3.7, 6.8, 0.0, 0.0, 1.5], "RPBE": [-2.5, -2.5, 6.8, 0.0, 0.0, 1.4]}, "migration_volume_Å3": {"PBEsol": 0.9, "r²SCAN": -0.3, "RPBE": 1.3}, "slopes_of_the_barrier": {"meV_per_%_of_biaxial_strain": {"(1 1 1), (1 1 -1)": {"PBEsol": 11, "r²SCAN": 20, "RPBE": 11}, "(1 -1 -1), (1 -1 1)": {"PBEsol": -22, "r²SCAN": -16, "RPBE": -24}}, "meV_per_%_of_strain_under_uniaxial_stress": {"[1 0 0], [0 1 0]": {"PBEsol": 42, "r²SCAN": 47, "RPBE": 40}, "[0 0 1]": {"PBEsol": -88, "r²SCAN": -92, "RPBE": -86}}}, "classical_rates_with_an_assumed_prefactor_of_1e13_per_s": {"at_400_°C": {"log10_of_hops_per_s": {"PBEsol": -3.0, "r²SCAN": -4.1, "RPBE": -2.4}, "factor_at_1_GPa_of_pressure": {"PBEsol": 0.91, "r²SCAN": 1.0, "RPBE": 0.87}, "range_of_the_methods_in_decades": 1.7}}}, "agreement_of_the_methods": "Each of the defect's volumes and slopes has 3 methods. Of the 7 that aren't close to zero, they differ on the sign of 1 (the migration volume), and their range is a median 42% of the largest size.", "series_in_PBEsol": {"hydrostatic_pressure": {"volume_change_%": [-1.5, 0.0, 1.5], "pressure_GPa": [1.28, 0.0, -1.19], "lowest_form": {"mean_distance_from_Ta_to_its_12_nearest_Al_Å": [2.804, 2.814, 2.823], "mean_distance_from_an_empty_site_of_Al_to_its_neighbours_Å": [2.775, 2.791, 2.807]}, "saddle": {"mean_distance_from_Ta_to_its_4_nearest_Al_Å": [2.636, 2.647, 2.657], "mean_distance_from_an_empty_site_of_Al_to_its_neighbours_less_any_that_has_left_its_site_Å": [2.819, 2.832, 2.845]}, "barrier_eV": [2.147, 2.141, 2.133]}, "biaxial_strain_on_(1 1 1)_unless_another_is_named": {"strain_%": [-2.0, -1.0, 0.0, 1.0, 2.0], "stress_GPa": [-3.16, -1.48, 0.0, 1.28, 2.36], "volume_change_per_unit_strain": 1.12, "lowest_form": {"mean_distance_from_Ta_to_its_12_nearest_Al_Å": [2.794, 2.804, 2.814, 2.821, 2.826], "mean_distance_from_an_empty_site_of_Al_to_its_neighbours_Å": [2.767, 2.779, 2.791, 2.802, 2.812]}, "saddle": {"plane": ["(1 1 1)", "(1 1 1)", null, "(1 -1 -1)", "(1 -1 -1)"], "mean_distance_from_Ta_to_its_4_nearest_Al_Å": [2.627, 2.636, 2.647, 2.652, 2.658], "mean_distance_from_an_empty_site_of_Al_to_its_neighbours_less_any_that_has_left_its_site_Å": [2.813, 2.822, 2.832, 2.842, 2.85]}, "barrier_eV": [2.096, 2.127, 2.141, 2.119, 2.095]}, "uniaxial_stress_along_[1 0 0]_unless_another_is_named": {"strain_%": [-1.0, 0.0, 1.0], "stress_GPa": [-0.74, 0.0, 0.73], "volume_change_per_unit_strain": 0.3, "lowest_form": {"direction": ["[1 0 0]", null, "[0 1 0]"], "mean_distance_from_Ta_to_its_12_nearest_Al_Å": [2.811, 2.814, 2.816], "mean_distance_from_an_empty_site_of_Al_to_its_neighbours_Å": [2.787, 2.791, 2.794]}, "saddle": {"direction": ["[1 0 0]", null, "[0 0 1]"], "mean_distance_from_Ta_to_its_4_nearest_Al_Å": [2.648, 2.647, 2.655], "mean_distance_from_an_empty_site_of_Al_to_its_neighbours_less_any_that_has_left_its_site_Å": [2.83, 2.832, 2.836]}, "barrier_eV": [2.112, 2.141, 2.059]}}, "run_times": ["PBEsol relaxation and search for lower states of the perfect supercell, in the DFT code (108 atoms): 37 s on 16 vCPUs (AMD EPYC).", "PBEsol relaxation and search for lower states, in the DFT code (107 atoms): 471 s on 16 vCPUs (Intel Xeon).", "PBEsol relaxations and searches for lower states under strain of the perfect supercell, in the DFT code, 6 runs (108 atoms): 57 to 175 s each on 16 vCPUs (AMD EPYC).", "PBEsol relaxations and searches for lower states under strain, in the DFT code, 2 runs (107 atoms): 541 to 729 s each on 16 vCPUs (AMD EPYC, Intel Xeon).", "PBEsol relaxations and searches for lower states under strain, in the DFT code, in which at least one calculation stopped for want of memory (107 atoms): 533 s on 16 vCPUs (Intel Xeon).", "PBEsol relaxations and searches for lower states under strain, in the DFT code (107 atoms): 1,685 s on 32 vCPUs (Intel Xeon).", "PBEsol saddle search, in the DFT code (107 atoms): 162 s on 16 vCPUs (Intel Xeon).", "PBEsol saddle search and search for lower states, in the DFT code (107 atoms): 252 s on 16 vCPUs (AMD EPYC).", "PBEsol saddle searches and searches for lower states under strain, in the DFT code, 2 runs (107 atoms): 1,247 to 1,509 s each on 16 vCPUs (Intel Xeon).", "PBEsol saddle searches and searches for lower states under strain, in the DFT code, in which at least one calculation stopped for want of memory (107 atoms): 349 s on 16 vCPUs (AMD EPYC).", "PBEsol saddle searches and searches for lower states under strain, in the DFT code (107 atoms): 1,313 s on 32 vCPUs (AMD EPYC 9755).", "r²SCAN relaxation and search for lower states of the perfect supercell, in the DFT code (108 atoms): 38 s on 16 vCPUs (AMD EPYC).", "r²SCAN relaxation and search for lower states, in the DFT code (107 atoms): 845 s on 16 vCPUs (AMD EPYC 9755).", "r²SCAN saddle search and search for lower states, in the DFT code (107 atoms): 1,267 s on 16 vCPUs (AMD EPYC 9755).", "RPBE relaxation and search for lower states of the perfect supercell, in the DFT code (108 atoms): 37 s on 16 vCPUs (AMD EPYC).", "RPBE relaxation and search for lower states, in the DFT code (107 atoms): 431 s on 16 vCPUs (AMD EPYC 9755).", "RPBE saddle search and search for lower states, in the DFT code (107 atoms): 374 s on 16 vCPUs (Intel Xeon 6975P-C)."]}